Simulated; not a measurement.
{"formula": "Pd5Si", "space_group": "Cmcm", "property": "Bader charges", "method": {"name": "r²SCAN, with Bader's analysis of the density", "program": "our DFT code", "known_error": "In our tests on over 100 crystals, our DFT code's and VASP's mean charges of an element differed by 0.01 e in the median, and by about 0.3 e at most, in perchlorates, where our DFT code's match a calculation with all the electrons."}, "notes": ["Sites are numbered by element in the order of the structure's list, and are given only where an element's atoms differ by 0.05 e or more.", "A Bader charge is not an oxidation state: in a salt it's usually smaller, and in an alloy it also counts how the atoms share the space.", "Our own script averages the atoms' charges, and gives any maximum of the density on a bond between two like atoms of a non-metal or metalloid to those atoms.", "Electrons between the atoms, as in an electride, count as an atom's unless the density has a maximum there."], "caution": "The crystal's structure or ground state is in some doubt; see the notes after the results.", "values": {"mean_charges_e": {"Pd": -0.2, "Si": 0.98}, "charges_of_unlike_sites_e": {"Pd1": -0.06, "Pd2": -0.25, "Pd3": -0.08, "Pd4": -0.3}, "mean_basin_volumes_Å3": {"Pd": 15.6, "Si": 9.7}}, "structure": {"cell": {"a": 2.911, "b": 15.833, "c": 7.603}, "sites": [["Pd", "4a", 0, 0, 0], ["Pd", "4c", 0, 0.3901, 0.25], ["Pd", "4c", 0, 0.5697, 0.25], ["Pd", "8f", 0, 0.1797, 0.0549], ["Si", "4c", 0, 0.7655, 0.25]], "relaxed_in": "r²SCAN", "starting_structure": "a calculated one from the Alexandria database"}, "ground_state": {"method": "r²SCAN", "program": "our DFT code", "energy_above_hull_meV_per_atom": 72, "magnetic_order": "none"}, "notes_on_the_results": {"notes": ["The remaining notes are on the crystal's structure and ground state.", "Another structure of this formula, one built by analogy with a form of Pd₅Ge, in space group C2/m, lies 62 meV per atom below the crystal."]}, "run_times": {"this_property": ["Our DFT code, r²SCAN single point with Bader charges (12 atoms, 648 k-points): 15 s on 16 vCPUs (AMD EPYC)."]}}